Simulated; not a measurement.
{"formula": "Ag2CdGeTe2Se2", "space_group": "C2", "property": "lattice thermal conductivity", "of": {"temperature_K": 600}, "method": {"name": "the phonons' Boltzmann equation with three-phonon, four-phonon and isotope scattering, and wave-like tunnelling between branches, on forces from r²SCAN+rVV10", "program": "The DFT code, phono3py 4.13 and FourPhonon 1.3, with our own scripts for the force constants", "known_error": "In our tests near 300 K, some in PBEsol, crystals that were too anharmonic for this method or had imaginary modes came out at 0.3 to 4 times the measured value."}, "notes": ["Te and Se are ordered here on sites with like surroundings, over which a real sample may mix them at random. The conductivity is the ordered model's. Scattering by disorder is left out, so the disordered alloy's may be several times lower, above all where it mixes unlike masses.", "Wavevectors q are in the reciprocal axes of the conventional cell.", "The values leave out spin–orbit coupling.", "The remaining notes are on the crystal's structure and ground state.", "The ground state's two gaps alone don't show whether spin–orbit coupling has inverted the bands.", "r²SCAN+rVV10 puts Cu's and Ag's filled d levels too high, so such a compound's gap is typically 0.6 to 1.1 eV too narrow, and can close.", "With spin–orbit coupling a gap in r²SCAN+rVV10 is usually too narrow, unless the bands are inverted, so it needn't be nearer the real one than the gap without."], "caution": "Some of these results are doubtful; see the notes after them.", "structure": {"cell": {"a": 13.625, "b": 6.096, "c": 6.067, "beta": 115.02}, "sites": [["Ag", "4c", 0.2481, 0, 0.2837], ["Cd", "2a", 0, 0.5347, 0], ["Ge", "2b", 0, 0.0522, 0.5], ["Te", "4c", 0.1307, 0.7986, 0.8459], ["Se", "4c", 0.114, 0.2608, 0.3693]], "relaxed_in": "r²SCAN+rVV10", "starting_structure": "a calculated one from the Open Quantum Materials Database"}, "values": {"conductivity_W_per_m_K": null}, "ground_state": {"method": "r²SCAN+rVV10", "program": "dft", "energy_above_hull_meV_per_atom": 34, "magnetic_order": "none"}, "notes_on_the_results": {"notes": ["The conductivity isn't settled, since in displacements as large as thermal motion's at 600 K the cubic forces are 33.9% of the harmonic ones, and we trust force constants of the lattice at rest only up to 30%. The fitted force constants give no imaginary phonon.", "Its phonons' widths are on average 23.0% of their frequencies, counting none as over 100%, where we trust this perturbation theory only up to 8%. Without four-phonon scattering, whose calculated rates are unsure once they are so high, the mean width would be 11.9%. The solution itself came to 0.31 W/(m K), as a mean over directions. That and the figures below may be far off, and count as no values. In our tests, crystals that were too anharmonic mostly came out at 0.4 to 0.9 times their measured conductivities, but CuI at 4 times. The force constants were fitted to the forces in 178 randomly displaced supercells, with Born charges found by perturbation theory with r²SCAN.", "By direction, the solution came to 0.27 W/(m K) along a, 0.33 along b and 0.32 along c.", "The heat capacity is 1.44 MJ/(m³ K). In displacements as large as classical thermal motion's, the cubic forces are 34% of the harmonic ones. The strongest bonds set that figure, which says little of a loosely held atom. Over all the modes, most of which carry little heat, the phonons' widths are on average 23.0% of their frequencies, and would be 11.9% without four-phonon scattering. Four-phonon collisions make 46% of the scattering of those that carry the heat.", "Half of the heat is carried by phonons below 31 cm⁻¹, and nine tenths below 85, in a spectrum that reaches 268 and whose widest gap runs from 178 to 217. Half is carried by free paths of over 1.4 nm, in modes that hold 1.5% of the heat capacity. Half is carried by phonons that are faster than 1.4 km/s, and half by those that live longer than 0.93 ps. These medians follow whichever modes still carry the heat, so more scattering can raise them.", "By frequency, in steps of 20 cm⁻¹ from zero, the shares of the heat are 39, 18, 14, 15, 9 and 3%, with 3% above 120. By branch, counted from the lowest at each wavevector, the first 6 carry 12, 27, 11, 3, 5 and 6%, and the other 18 together 37%.", "These are the 8 modes with the largest shares of the heat on this mesh of 1,430 wavevectors, each with its number of equivalent wavevectors, its frequency, speed and lifetime, and their joint share: branch 2 at q = (0, 1/11, 1/13), ×4, 11 cm⁻¹, 2.0 km/s, 13 ps, 3.9%; branch 2 at q = (0, 1/11, 0), ×2, 9 cm⁻¹, 1.7 km/s, 25 ps, 3.1%; branch 3 at q = (0, 0, 1/13), ×2, 15 cm⁻¹, 3.1 km/s, 6.1 ps, 2.3%; branch 2 at q = (1/5, 1/11, −1/13), ×4, 10 cm⁻¹, 1.6 km/s, 11 ps, 2.2%; branch 1 at q = (1/5, 1/11, −1/13), ×4, 9 cm⁻¹, 1.2 km/s, 16 ps, 1.7%; branch 1 at q = (0, 1/11, 0), ×2, 8 cm⁻¹, 1.5 km/s, 16 ps, 1.6%; branch 3 at q = (0, 1/11, 0), ×2, 15 cm⁻¹, 2.8 km/s, 4.6 ps, 1.5%; branch 1 at q = (0, 1/11, 1/13), ×4, 8 cm⁻¹, 1.2 km/s, 13 ps, 1.4%. The modes nearest Γ also stand for the longer waves that the mesh misses, so their shares, and those of the lowest frequencies, depend on the mesh. The four-phonon rates are sampled at random, so the lifetime and share of a mode that is scattered mostly that way can be far off.", "It would be 43% higher without four-phonon scattering, the same with one isotope of each element, and the same by relaxation times, which treat every collision as resisting the flow. Tunnelling between modes gives 64% of it, or 0.20 W/(m K), which is left out of the shares of the heat above. Our own correction for the longest sound waves, which phono3py's mesh samples poorly, gives 4% of the conductivity. In grains of 100 nm, whose walls scatter every phonon, it is 0.30 W/(m K), or 97% as much. Of the heat in those grains, tunnelling aside, half is carried below 35 cm⁻¹ and nine tenths below 86, and the lowest three branches carry 47%. With the bulk crystal's tunnelling, the conductivity within such a grain is 0.27 W/(m K) along a, 0.32 along b and 0.31 along c. Tunnelling isn't calculated again for the mean values without four-phonon scattering, with one isotope of each element and in grains, but is held at 0.20 W/(m K).", "By the fitted force constants, the lowest optical mode at Γ is 25 cm⁻¹, with 33% of its kinetic energy on Ag, 28% on Cd, 25% on Te and 11% on Se; and the lowest mode of the waves that double the cell, at q = (1, 0, 1/2), is 12 cm⁻¹, with 49% of its kinetic energy on Ag, 32% on Te and 14% on Cd. Under 40 cm⁻¹ the fit can be off by tens of cm⁻¹, and can hide a weak instability.", "At 600 K its phonons are strongly damped. Heat then also shifts their frequencies, which is left out, and can change the value by a third or more.", "A separate calculation of its harmonic spectrum, by frozen waves, found no imaginary mode at its own wavevectors."]}, "run_times": {"this_property": ["Drawing of randomly displaced supercells: 1 s on 4 vCPUs (AMD EPYC).", "r²SCAN+rVV10 single point, 182 runs: from 19 s (32 atoms, 16 k-points) to 85 s (40 atoms, 16 k-points) on 16 vCPUs, summing to 1.8 h.", "r²SCAN DFPT permittivity and Born charges with their ground state (8 atoms, 180 k-points, further k-points of its own for the field's response): 3.5 min on 16 vCPUs (AMD EPYC).", "phono3py and FourPhonon, phonon Boltzmann transport with three-phonon scattering and randomly sampled four-phonon processes, after a fit of force constants to given forces (8 atoms, 1,430 three-phonon q-points): 6.4 min on 16 vCPUs (AMD EPYC).", "Together these used 32 vCPU-hours."]}}